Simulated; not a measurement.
{"formula": "CsRbAgBi", "space_group": "Ama2", "property": "effective masses", "method": {"name": "r²SCAN+rVV10 without spin–orbit coupling or phonons, as the bare bands' conductivity masses, averaged over each edge's carriers at 300 K", "program": "The DFT code and BoltzTraP2 26.3.1"}, "notes": ["A carrier's mass is the harmonic mean over directions.", "The distance to the next band is the least at one k-point, among the states within 0.1 eV of the edge.", "Spin–orbit coupling on its heavy atoms can change the masses markedly.", "Coordinates of k are in the reciprocal axes of the conventional cell.", "The remaining notes are on the crystal's structure and ground state.", "The gap in r²SCAN+rVV10 is typically 20 to 30% too narrow, by our tests.", "With spin–orbit coupling a gap in r²SCAN+rVV10 is usually too narrow, so it needn't be nearer the real one than the gap without."], "caution": "Some of these results are doubtful; see the notes after them.", "values": {"electron_mass_mₑ": 0.22, "electron_masses_by_direction_mₑ": {"along b": 0.19, "along a": 0.23, "along c": 0.25}, "electron_density_of_states_mass_mₑ": 0.21, "effective_density_of_conduction_states_at_300_K_per_cm3": 2.5e+18, "conduction_bottom_at": "Γ", "distance_to_the_next_conduction_band_eV": 0.27, "hole_mass_mₑ": 3.1, "hole_masses_by_direction_mₑ": {"along a": 2.0, "along b": 3.2, "along c": 6.5}, "hole_density_of_states_mass_mₑ": 7.8, "effective_density_of_valence_states_at_300_K_per_cm3": 5.5e+20, "valence_top_at": "near k = (0.29, 0, 0.25)", "distance_to_the_next_valence_band_eV": 0.0}, "structure": {"cell": {"a": 6.735, "b": 8.498, "c": 11.374}, "sites": [["Cs", "4b", 0.25, 0.1574, 0], ["Rb", "4b", 0.25, 0.1587, 0.3379], ["Ag", "4a", 0, 0, 0.6764], ["Bi", "4b", 0.25, 0.2582, 0.6675]], "relaxed_in": "r²SCAN+rVV10", "starting_structure": "a calculated one from the Open Quantum Materials Database"}, "ground_state": {"method": "r²SCAN+rVV10", "program": "dft", "energy_above_hull_meV_per_atom": 10, "magnetic_order": "none"}, "notes_on_the_results": {"notes": ["The remaining notes are on the crystal's structure and ground state.", "The crystal lies 10 meV per atom above another structure of this formula, one from OQMD in space group P2_1/m."], "on_the_method": {"known_error": "We have no test on bands as narrow as its holes', whose masses depend strongly on the functional, and whose real carriers often hop as small polarons."}}, "run_times": {"this_property": ["r²SCAN+rVV10 single point with band energies, 2 runs (8 atoms, 36 k-points): 18 s (bands at 1 k-point) and 30 s (bands at 36 k-points) on 4 vCPUs (Intel Xeon).", "r²SCAN+rVV10 single point with band energies, 5 runs (8 atoms, 36 k-points): from 13 s (bands at 253 k-points) to 42 s (bands at 320 k-points) on 16 vCPUs, summing to 2.3 min.", "BoltzTraP2, band interpolation and Boltzmann transport (8 atoms, 6 bands, 717 irreducible k-points): 19 s on 4 vCPUs (AMD EPYC).", "Together these used 41 vCPU-minutes."]}}